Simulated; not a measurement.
{"formula": "MgNiSb", "space_group": "F-43m", "property": "vacancy", "of": {"defect": "Mg vacancy", "charge": 0}, "method": {"name": "r²SCAN supercell, relaxed in a fixed cell", "program": "dft", "known_error": "In 25 pure metals the vacancy's energy was 0.3 eV from the measured one on average and up to 1.1 eV off; no alloy or metallic compound was checked, and of magnetic compounds only two oxides, whose O vacancies were 0.3 and 0.9 eV too high."}, "notes": ["It is in a supercell of 48 atoms that repeats every 10.4 Å.", "In the compound the chemical potential of Mg is at most its element's, and wherever it is lower, the vacancy costs less by as much.", "The values leave out spin–orbit coupling."], "caution": "Some of these results are doubtful; see the notes after them.", "values": {"formation_energy_with_its_atom_put_in_its_element_eV": 2.04, "the_same_with_no_atom_moved_eV": 2.1, "element_as": "hcp Mg (space group P6_3/mmc)", "change_of_net_moment_muB": 0.0}, "structure": {"cell": {"a": 6.033}, "sites": [["Mg", "4a", 0, 0, 0], ["Ni", "4c", 0.25, 0.25, 0.25], ["Sb", "4b", 0.5, 0.5, 0.5]], "relaxed_in": "r²SCAN", "starting_structure": "a calculated one from the Materials Project"}, "ground_state": {"method": "r²SCAN", "program": "dft", "energy_above_hull_meV_per_atom": 0, "magnetic_order": "none"}, "notes_on_the_results": {"notes": ["The energy with no atom moved is rough, since it adds the gain by relaxing as found on the relaxation's coarser k-points.", "Relaxing moves the nearest atoms: 4 Ni by 0.02 Å inwards; 6 Sb by 0.05 Å inwards.", "The final run's finer k-points raised the vacancy's energy by 0.12 eV, which is included. A learned potential (PET-OMat) gave DFT its first guess, and found no other low minimum by pushing the atoms around this vacancy."]}, "run_times": {"this_property": ["The learned potential PET-OMat, relaxations of a supercell with a vacancy (47 atoms, 1 defect position): 26 s on 16 vCPUs (AMD EPYC).", "r²SCAN relaxation in a fixed cell, 2 runs (3×3×3 k-mesh): 19 s (48 atoms, 3 steps) and 23 s (47 atoms, 4 steps) on 16 vCPUs (AMD EPYC).", "r²SCAN single point, 3 runs (47 atoms): from 29 s (3×3×3 k-mesh, spin-polarised) to 43 s (6×6×6 k-mesh) on 16 vCPUs (AMD EPYC), summing to 1.7 min.", "r²SCAN single point (47 atoms, 3×3×3 k-mesh): 41 s on 4 vCPUs (AMD EPYC).", "r²SCAN single point, 2 runs (3 atoms): 4 s (3,456 k-points) and 4 s (432 k-points) on 4 vCPUs.", "Together these used 49 vCPU-minutes.", "Its runs, timed or not, include those on the perfect crystal, but not any shared ones behind its element's energy."]}}